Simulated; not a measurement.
{"film": "amorphous SiO₂ of ordinary density, built by bond switching", "gas": "CH₄", "method": "Plane-wave PAW DFT in VASP 6.6.1, at Γ, in fixed periodic cells with one neutral molecule or atom of the gas. The learned potential PET-MAD-S 1.6, with D3, proposed the sites and paths, and chose the optimiser's steps. Any structure here was then relaxed on r²SCAN+rVV10's own forces, with a cutoff of 400 eV and VASP's standard PAW datasets for most non-metals. Those settings also gave the vibrations, and leave multiple bonds such as N₂'s about 1% too long. Energies are single points at those structures, with more accurate datasets and a cutoff of 600 eV, in r²SCAN+rVV10, rev-vdW-DF2, PBE0-D3(BJ) and r²SCAN. The last lacks long-range dispersion, and any of them may prefer another site or path than the first's. Spin is assumed to be absent. Energies have no zero-point or thermal term, unless they say so.", "cells": "The film is modelled by 5 periodic cells, with no surface, which were chosen from 12 for a low energy and a wide gap. Each was built from chosen groups, with no dangling bond, by Wooten, Winer and Weaire's bond switching on our own rough springs, at a chosen 2.2 g/cm³, so its chemistry is assumed, and a deposited film has more defects. The learned potential PET-MAD-S 1.6 then relaxed each, with or without a brief anneal, and kept whichever of 50 or more local disturbances lowered it, and r²SCAN+rVV10 relaxed it to zero stress. This case tried 5 of them, with their atoms relaxed again in VASP.", "check_against_measurements": "This case has no verdict of its own. r²SCAN+rVV10's medians, with zero-point energy, were compared with measurements by marks that were set beforehand. For He, Ne, H₂, O₂, Ar and N₂ in plain, melt-quenched amorphous SiO₂ they're 0.07 eV from silica glass's heats of solution on average, and five bind too strongly. That passes the mark of 0.1 eV, but is 64% of their mean size, so it shows little more than that they're small. SiO₂ of ordinary density that was built by bond switching does the same.", "known_errors": "These are in r²SCAN+rVV10, with percentages of the values' mean size. A case's cells scatter by 0.12 eV (33%) on average, as a standard deviation, so a median of five is itself rough. In cells of 22 films, nearly all of light elements, eight k-points, relaxing at the final settings, or single points in a second code (our DFT code) each moved the value by at most 0.006 eV (under 2%) on average, as did eight copies of the cell with one molecule, in the learned potential. A harder search from another seed found a site more than 0.05 eV lower in 1 of 30 cells, by 0.38 eV (57% of that one).", "film_alone": {"atoms_in_a_cell": {"Si": 36, "O": 72}, "density_g_per_cm3": 2.24, "median_gap_at_Γ_eV": {"r²SCAN+rVV10": 6.28, "rev-vdW-DF2": 5.5, "PBE0-D3(BJ)": 8.31, "r²SCAN": 6.41}}, "definitions": "A cell's energy of solution is that of moving one molecule or atom from the vacuum to the lowest site found in that cell, and is negative where it binds. The gas has to stay whole, with no new covalent bond, though it may bind to a metal's ion, and H₂O, NH₃, HF and H₂ to any cation. The potential relaxed it from dozens of starts in each cell, and r²SCAN+rVV10 from the lowest few of those. A real film also has rare sites that cells so small lack, which could hold the first of a gas more tightly. The gas's vibrations are harmonic, with the film held. One whose force constant is negative or under 0.05 eV/Å² is listed as soft, and is raised to that wherever it's used. The film's strain energy is that of its atoms as they stand, with the gas taken away, minus the relaxed film's. Two of the film's atoms count as bonded up to 0.33 Å beyond their covalent radii's sum, but not a metal to a metal, Si or Ge, nor two cations that only share an edge. A bond is listed as broken or made only if their distance also changes by more than 0.5 Å.", "cells_with_a_value": 5, "free_gas_in_r²SCAN+rVV10": {"bonds_Å": [1.09, 1.09, 1.09, 1.09], "wavenumbers_per_cm": [1320, 1320, 1320, 1560, 1560, 3020, 3140, 3140, 3150]}, "median_energy_of_solution_eV": {"r²SCAN+rVV10": -0.31, "rev-vdW-DF2": -0.26, "PBE0-D3(BJ)": -0.31, "r²SCAN": -0.05}, "methods_with_dispersion_agree": {"on_the_sign": true, "spread_eV": 0.05, "as_a_percent_of_r²SCAN+rVV10's": 16}, "r²SCAN+rVV10's_median_with_the_gas's_zero-point_energy_eV": -0.26, "by_cell": {"cell 1": {"energy_above_the_free_gas_eV": {"r²SCAN+rVV10": -0.31, "rev-vdW-DF2": -0.26, "PBE0-D3(BJ)": -0.29, "r²SCAN": -0.03}, "r²SCAN+rVV10": {"zero-point_energy_above_the_free_gas's_eV": 0.06, "gas's_wavenumbers_per_cm": [90, 110, 150, 200, 230, 260, 1310, 1320, 1320, 1540, 1540, 3010, 3120, 3140, 3140], "gas's_bonds_Å": [1.09, 1.091, 1.092, 1.092], "nearest_contacts_Å": "H···O 2.56, H···O 2.71, H···O 2.74, H···O 2.81, H···O 2.83, H···O 2.92", "gas's_Bader_charge": 0.01, "from_its_centre_to_the_untouched_film's_nearest_atom_Å": 3.07, "film's_largest_move_Å": "O 0.10", "film's_strain_energy_eV": 0.02, "film's_bonds_changed": "none", "gas's_atoms_from_its_centre_Å": "C 0.00 0.00 0.00; H 0.07 -1.08 0.15; H 0.48 0.28 -0.94; H 0.49 0.52 0.82; H -1.05 0.29 -0.04", "film's_atoms_within_4_Å_of_that_centre": "O -0.81 -1.31 -2.72; O 2.98 -0.99 -0.02; O -0.68 3.09 -0.16; O -0.72 2.26 2.27; O 1.72 -1.91 -2.18; O -2.27 -2.18 1.52; O 0.46 0.28 3.55; O -2.05 0.14 2.97; Si -0.88 1.16 3.42; Si 2.96 -2.14 -1.16; Si 0.41 -2.34 -3.01; O 2.60 -1.04 2.63; Si 3.56 -0.53 1.42; Si -0.92 3.55 1.37; O -3.33 -1.15 -1.77; Si -2.98 -1.05 2.44"}}, "cell 2": {"energy_above_the_free_gas_eV": {"r²SCAN+rVV10": -0.34, "rev-vdW-DF2": -0.33, "PBE0-D3(BJ)": -0.35, "r²SCAN": -0.1}, "r²SCAN+rVV10": {"zero-point_energy_above_the_free_gas's_eV": 0.04, "gas's_wavenumbers_per_cm": ["soft", "soft", "soft", 110, 150, 190, 1300, 1310, 1310, 1540, 1540, 3010, 3120, 3130, 3140], "gas's_bonds_Å": [1.091, 1.092, 1.092, 1.094], "nearest_contacts_Å": "H···O 2.65, H···O 2.80, H···O 2.88, H···O 2.92, H···O 2.95, H···O 2.98", "gas's_Bader_charge": 0.02, "from_its_centre_to_the_untouched_film's_nearest_atom_Å": 3.2, "film's_largest_move_Å": "O 0.02", "film's_strain_energy_eV": 0.0, "film's_bonds_changed": "none", "gas's_atoms_from_its_centre_Å": "C 0.00 0.00 0.00; H -0.76 -0.74 0.24; H -0.13 0.34 -1.03; H 0.99 -0.45 0.12; H -0.10 0.85 0.67", "film's_atoms_within_4_Å_of_that_centre": "O -2.86 1.30 0.73; O 2.18 -2.31 -1.33; O 2.53 2.36 -0.37; O -0.50 -2.09 2.82; O 3.03 0.88 1.66; O 1.42 -0.29 3.35; O 3.22 0.14 -1.72; Si 2.85 1.72 -1.82; O 1.63 1.85 -2.90; O -1.21 -3.05 -2.24"}}, "cell 3": {"energy_above_the_free_gas_eV": {"r²SCAN+rVV10": -0.21, "rev-vdW-DF2": -0.14, "PBE0-D3(BJ)": -0.2, "r²SCAN": 0.06}, "r²SCAN+rVV10": {"zero-point_energy_above_the_free_gas's_eV": 0.07, "gas's_wavenumbers_per_cm": ["soft", 90, 120, 200, 240, 320, 1310, 1320, 1330, 1540, 1560, 3020, 3130, 3140, 3190], "gas's_bonds_Å": [1.086, 1.091, 1.092, 1.092], "nearest_contacts_Å": "H···O 2.39, H···O 2.48, H···O 2.70, H···O 2.72, H···O 2.80, H···Si 2.92", "gas's_Bader_charge": 0.01, "from_its_centre_to_the_untouched_film's_nearest_atom_Å": 2.83, "film's_largest_move_Å": "O 0.15", "film's_strain_energy_eV": 0.03, "film's_bonds_changed": "none", "gas's_atoms_from_its_centre_Å": "C 0.00 0.00 0.00; H -0.99 -0.20 -0.42; H 0.06 -0.43 1.00; H 0.16 1.08 0.05; H 0.75 -0.45 -0.65", "film's_atoms_within_4_Å_of_that_centre": "O -1.86 1.24 1.90; O 0.59 -1.04 -2.96; O 3.14 -0.80 -0.12; O 2.59 1.45 -1.55; O -2.89 -1.16 1.28; O 1.82 -2.80 0.85; O -0.84 1.22 -3.12; O -0.86 -3.35 0.31; Si -3.18 0.42 1.41; Si 3.50 0.72 -0.39; O 0.88 -3.22 -1.55; Si 0.71 -3.62 0.01; O -2.15 2.72 -1.39; O -3.65 1.08 0.02; O 3.36 1.63 0.95; Si 0.16 0.22 -3.87; Si 0.22 -2.61 -2.88; Si -1.35 1.45 3.42; O -0.68 0.09 3.92"}}, "cell 4": {"energy_above_the_free_gas_eV": {"r²SCAN+rVV10": -0.3, "rev-vdW-DF2": -0.3, "PBE0-D3(BJ)": -0.34, "r²SCAN": -0.1}, "r²SCAN+rVV10": {"zero-point_energy_above_the_free_gas's_eV": 0.03, "gas's_wavenumbers_per_cm": ["soft", "soft", "soft", "soft", "soft", 140, 1300, 1310, 1310, 1540, 1540, 3000, 3110, 3130, 3130], "gas's_bonds_Å": [1.092, 1.092, 1.092, 1.093], "nearest_contacts_Å": "H···O 2.93, H···O 2.98, H···O 3.05, H···O 3.06, H···O 3.09, H···O 3.11", "gas's_Bader_charge": 0.0, "from_its_centre_to_the_untouched_film's_nearest_atom_Å": 3.34, "film's_largest_move_Å": "O 0.03", "film's_strain_energy_eV": 0.0, "film's_bonds_changed": "none", "gas's_atoms_from_its_centre_Å": "C 0.00 0.00 0.00; H -0.74 -0.80 0.05; H -0.05 0.47 -0.98; H 1.00 -0.42 0.15; H -0.21 0.74 0.78", "film's_atoms_within_4_Å_of_that_centre": "O 0.88 -2.17 -2.39; O 1.61 3.12 0.22; O -2.86 2.03 0.37; O -3.00 0.66 -1.98; O 3.22 -1.51 -1.41; Si -3.02 2.10 -1.23; O -1.82 2.96 -1.83; O -1.43 -1.63 -3.35"}}, "cell 5": {"energy_above_the_free_gas_eV": {"r²SCAN+rVV10": -0.31, "rev-vdW-DF2": -0.26, "PBE0-D3(BJ)": -0.31, "r²SCAN": -0.05}, "r²SCAN+rVV10": {"zero-point_energy_above_the_free_gas's_eV": 0.05, "gas's_wavenumbers_per_cm": ["soft", 80, 120, 150, 160, 190, 1310, 1310, 1320, 1540, 1550, 3020, 3130, 3150, 3160], "gas's_bonds_Å": [1.089, 1.091, 1.091, 1.092], "nearest_contacts_Å": "H···O 2.41, H···O 2.58, H···O 2.65, H···O 2.75, H···O 2.80, H···O 2.88", "gas's_Bader_charge": 0.0, "from_its_centre_to_the_untouched_film's_nearest_atom_Å": 3.25, "film's_largest_move_Å": "O 0.07", "film's_strain_energy_eV": 0.01, "film's_bonds_changed": "none", "gas's_atoms_from_its_centre_Å": "C 0.00 0.00 0.00; H -0.88 0.55 -0.33; H 0.14 0.15 1.07; H 0.88 0.36 -0.54; H -0.14 -1.06 -0.20", "film's_atoms_within_4_Å_of_that_centre": "O 0.55 3.10 0.98; O 3.17 -0.57 0.78; O -1.79 -2.78 0.16; O -0.58 -2.08 -2.61; O 2.27 1.49 2.17; O 2.73 2.14 -0.28; Si 2.11 2.69 1.09; O -2.65 -0.41 -2.38; O -0.37 0.41 -3.58; Si -1.37 -0.84 -3.29; O -3.58 -0.81 0.02; O -1.60 0.13 3.46; O 2.86 -2.18 -1.42; Si 3.31 -2.05 0.12; Si -3.18 -2.21 0.73; Si 3.26 0.22 2.20"}}}, "run_times": ["r²SCAN+rVV10 relaxation and vibrations of the free gas, in VASP (5 atoms): 632 s on 16 vCPUs (Intel Xeon).", "single points in r²SCAN+rVV10, then rev-vdW-DF2, then r²SCAN, then PBE0-D3(BJ), in VASP, 16 runs (5 to 113 atoms): 166 to 1,946 s each on 16 vCPUs (AMD EPYC, Intel Xeon).", "r²SCAN+rVV10 relaxation of the film alone, in VASP, 9 runs (108 atoms): 242 to 558 s each on 16 vCPUs (AMD EPYC, Intel Xeon).", "the search for sites and paths with the learned potential PET-MAD-S 1.6, 5 runs (113 atoms): 2,563 to 4,466 s each on 16 vCPUs (AMD EPYC, Intel Xeon).", "r²SCAN+rVV10 relaxation of the gas at a site, in VASP, 17 runs (113 atoms): 158 to 724 s each on 16 vCPUs (AMD EPYC, Intel Xeon).", "r²SCAN+rVV10 search for the saddle at a top, in VASP, 13 runs (113 atoms): 294 to 1,873 s each on 16 vCPUs (AMD EPYC, Intel Xeon).", "r²SCAN+rVV10 relaxations from both sides of the highest top, in VASP, 5 runs (113 atoms): 1,251 to 2,762 s each on 16 vCPUs (AMD EPYC, Intel Xeon).", "single points in r²SCAN+rVV10, in VASP, 10 runs (108 atoms): 203 to 508 s each on 16 vCPUs (AMD EPYC, Intel Xeon).", "r²SCAN+rVV10 vibrations of the gas in the held film, in VASP, 10 runs (113 atoms): 1,175 to 2,428 s each on 16 vCPUs (AMD EPYC, Intel Xeon)."]}